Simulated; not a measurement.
{"formula": "Ti3RuPd4", "space_group": "P4/mmm", "property": "electric field gradients and quadrupole couplings", "method": {"name": "r²SCAN", "program": "our DFT code", "known_error": "In our tests on 74 crystals, 83 quadrupole couplings of various elements lay typically 10% from the measured ones, and within 25% four times in five, though small ones can be far off."}, "notes": ["The gradients are for atoms at rest. Vzz is the tensor's principal value of largest size. A coupling is the size of eQVzz/h, for the isotope's tabulated quadrupole moment Q (Stone, IAEA, INDC(NDS)-0833, 2021). A site's number counts its element's sites in the structure's order."], "caution": "Some of these results are doubtful; see the notes after them.", "values": {"sites": {"Ti1": {"Vzz_1e21_V_per_m2": 1.63, "asymmetry": 0.0, "Vzz_axis": "along c", "isotope": "49Ti", "quadrupole_coupling_size_MHz": 9.73, "highest_NQR_line_MHz": 2.08}, "Ti2": {"Vzz_1e21_V_per_m2": 0.9, "asymmetry": 0.0, "Vzz_axis": "along c", "isotope": "49Ti", "quadrupole_coupling_size_MHz": 5.38, "highest_NQR_line_MHz": 1.15}, "Ru": {"Vzz_1e21_V_per_m2": -4.59, "asymmetry": 0.0, "isotope": "101Ru", "quadrupole_coupling_size_MHz": 51.1, "highest_NQR_line_MHz": 15.3}, "Pd1": {"Vzz_1e21_V_per_m2": -10.1, "asymmetry": 0.0, "isotope": "105Pd", "quadrupole_coupling_size_MHz": 161, "highest_NQR_line_MHz": 48.2}, "Pd2": {"Vzz_1e21_V_per_m2": -9.07, "asymmetry": 0.0, "isotope": "105Pd", "quadrupole_coupling_size_MHz": 145, "highest_NQR_line_MHz": 43.4}}}, "structure": {"cell": {"a": 3.181, "c": 11.874}, "sites": [["Ti", "1a", 0, 0, 0], ["Ti", "2h", 0.5, 0.5, 0.3708], ["Ru", "1b", 0, 0, 0.5], ["Pd", "2g", 0, 0, 0.2591], ["Pd", "2h", 0.5, 0.5, 0.117]], "relaxed_in": "r²SCAN", "starting_structure": "a calculated one, made by putting other elements into a structure from the Materials Project or the Crystallography Open Database and relaxing it with the learned potential PET-OMat"}, "ground_state": {"method": "r²SCAN", "program": "our DFT code", "energy_above_hull_meV_per_atom": 26, "magnetic_order": "none"}, "notes_on_the_results": {"notes": ["The gradient at Pd1 and Pd2 is what is left of large parts that cancel. In our repeats of gradients over 0.3 × 10²¹ V/m² that passed our other checks, our DFT code's and VASP's sizes differed by over a quarter at 3 of 36 sites of Pd and 12 of 55 of Pt.", "At Ru, Pd1 and Pd2, a coarser mesh of k-points may change the gradient by up to a quarter, or by 0.04 × 10²¹ V/m² where it is small."]}, "run_times": {"this_property": ["Our DFT code, r²SCAN single point with electric field gradients (8 atoms, 3,240 k-points): 15 s on 16 vCPUs (AMD EPYC).", "Our DFT code, r²SCAN single point with electric field gradients (8 atoms, 1,536 k-points): 31 s on 4 vCPUs (AMD EPYC).", "Together these used 6.1 vCPU-minutes."]}}